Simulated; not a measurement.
{"formula": "Y2VZnN", "space_group": "P4/mmm", "property": "optical response and colour of a metal", "method": {"name": "r²SCAN", "program": "dft", "known_error": "In our tests on 21 metals, its reflectance near 633 nm missed the measured one by 4 percentage points in the median, but by 19 to 28 in copper, TiN and AuAl₂, and in an earlier test by 38 in VN."}, "notes": ["The spectrum is that of independent particles, without local fields or spin–orbit coupling. The free electrons' damping isn't calculated, but taken as 0.1 eV. The transitions between bands are smeared by 0.1 eV, and their lifetimes, which would smooth peaks and dips, are left out.", "A reflectance is a flat surface's at normal incidence, and the colour is that of its mirror reflection in daylight. They and ε are means over polarisations. The film is free-standing and has that mean ε, and the sunlight is AM1.5G. The sphere is far smaller than the wavelength, and a value for a range is a mean over photon energy.", "These are the figures of the magnetic order that is given, and can change much with that order. The plasma energy and colour can be far off if the moments are false.", "The lowest plasmon is taken as the first energy at which ε₁ rises through zero with an ε₂ under 2, or under 5 if that zero is sharp. The strongest peak of energy loss can lie far higher. Over 8 eV ε₁ often grazes zero, so the plasmon can be many eV wide, and another zero could have counted. Its energy hasn't been tested against measurement.", "The remaining notes are on the crystal's structure and ground state.", "r²SCAN can give a metal moments that are too large, or that the real one lacks, and can choose the wrong order."], "structure": {"cell": {"a": 4.91, "c": 3.871}, "sites": [["Y", "2e", 0, 0.5, 0.5], ["V", "1a", 0, 0, 0], ["Zn", "1c", 0.5, 0.5, 0], ["N", "1b", 0, 0, 0.5]], "relaxed_in": "r²SCAN", "starting_structure": "a calculated one from the Alexandria database"}, "values": {"unscreened_plasma_energy_of_free_electrons_eV": 2.53, "least_unscreened_plasma_energy_over_polarisations_eV": 2.45, "polarisation_of_plasmon_and_onset": "none, as they are those of the mean ε", "lowest_plasmon_eV": 9.21, "interband_onset_eV": null, "reflectance_percent": {"450 nm": 48, "550 nm": 51, "633 nm": 54, "650 nm": 54}, "permittivity_at_633_nm": {"ε1": 0.48, "ε2": 21}, "interband_ε2": {"0.5 eV": 15, "0.75 eV": 23, "1 eV": 21, "1.25 eV": 21, "1.5 eV": 23, "2 eV": 20, "3 eV": 11, "5 eV": 7.4}, "colour_CIELAB": {"L*": 77, "a*": 3, "b*": 4, "C*": 5}, "sunlight_absorbed_by_an_opaque_piece_percent": 49, "daylight_through_a_10_nm_film_percent": 28, "width_of_hyperbolic_range_eV": 0.0, "absorption_of_a_small_sphere_in_water_um2_per_um3": {"400 to 700 nm": 18, "700 to 1350 nm": 4.4}, "mean_interband_ε2_from_800_to_2500_nm": 21}, "ground_state": {"method": "r²SCAN", "program": "dft", "energy_above_hull_meV_per_atom": 60, "magnetic_order": "ferromagnetic"}, "notes_on_the_results": {"notes": ["The free electrons' plasma energy is 2.53 eV (2.4 across c and 2.7 along c). The mean ε₁ first rises through zero at 0.43 eV, but with an ε₂ of 21 that is too damped to count as a plasmon. The lowest zero that is sharp, or has little loss, is the plasmon at 9.21 eV.", "Up to 8 eV, the mean ε₂ of the transitions between bands has a local peak of 24 at 1.6 eV. It is already over 1 at 0.3 eV, the lowest energy that is looked at, so no onset is given. A clear window, in which it stays under 1 just above the plasmon, is looked for only where the plasmon lies under 5 eV.", "At 633 nm, by axis, ε is 1.5 + 22i across c and −1.6 + 20i along c.", "The absorption of a small sphere of it in water has no strong, clear peak between 0.5 and 5 eV, but rises to 65 μm² per μm³ by 5 eV. The sphere's plasmon needs ε₁ near −3.5 and a small ε₂.", "From 4.02 eV to 5.10 eV, ε₁ is negative for one polarisation and positive for another, and that is the widest of several such stretches. But to count as hyperbolic it has to be larger in size than ε₂ in both, and no such range is 0.05 eV wide. Within that stretch it comes nearest at 4.95 eV, where ε is −1.5 + 6.9i across c and 1.8 + 8.5i along c."]}, "run_times": {"this_property": ["r²SCAN single point with independent-particle optics (5 atoms, 882 k-points, 441-point k-mesh for the optics, 71 bands, k·p interpolation between the k-points, spin-polarised): 87 s on 4 vCPUs (Intel Xeon)."]}}